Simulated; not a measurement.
{"material": "amorphous SiO₂/largely crystalline HfO₂ with an oxide layer of 50% B and 50% Ce", "family": "dipole layers between amorphous silica and largely crystalline hafnia", "design": {"dopant": "B", "codopant": "Ce", "share": 50}, "added_cations_1e14_per_cm2": {"B": 3.63, "Ce": 3.63}, "method": "Learned potentials made this structure. NEP89 quenched the two films, and PET-MAD relaxed them, and then, with every mass set to 25 u, melted the middle of the stack at 5000 K, held it at 3200 K for 4.5 ps, cooled it to 1400 K in 9 ps and then to 100 K, and relaxed it. r²SCAN at 500 eV (PAW, Γ point, dipole correction) then relaxed it for up to 12 steps, towards 0.12 eV/Å. Atoms tagged 0 stayed where the potentials put them, and those tagged 2 moved as one body. The undoped stacks' and crystalline oxides' values were calculated beforehand in the DFT code, with the same PAW files. A threshold shift is the vacuum step of a blank, which is the same stack with a layer of HfO₂, less this stack's.", "check_against_measurements": "This method missed its check: for six elements, differences between mean shifts were 0.32 V off, where 0.25 was allowed and predicting no change gives 0.44. That supports a large change's direction, and not its size. The other quantities are unchecked. No measured shift was compared for B. No measured shift was compared for Ce.", "limits": "There is no silicon channel, gate metal or fixed charge, and the layer was put at the interface by hand. The potentials have no explicit long-range electrostatics. PET-MAD's energies favour large dipoles more than r²SCAN's do, so it probably exaggerates differences between layers. The slab's free faces can set its gap. The melt's height is fixed by an assumed volume for each oxide, which the added thickness mostly repeats.", "note": "This is one small glass. Its step scatters from glass to glass by 0.6 to 1.2 V, depending on the layer, so only the mean of many is a prediction. A state's shares are as the DFT code divides it among the atoms, and another division would give other shares.", "zero_of_the_shifts": "The blank only adds HfO₂ to HfO₂, which should shift nothing, yet its vacuum step lies 0.26 ± 0.05 V from that of the stack with no layer, for an unknown cause. So the zero of these shifts is unsure by about that much, and those from the blank were mostly more negative than the measured ones.", "threshold_shift_of_all_cells_V": {"mean": -0.518, "standard_error": 0.064, "cells": 124, "mean_from_the_stack_with_no_layer": -0.257}, "r2SCAN": {"vacuum_step_hafnia_less_silica_eV": -1.956, "slab_gap_eV": 0.856, "highest_filled_state_shares": {"O": 0.95, "Si": 0.04, "Hf": 0.0, "B": 0.0, "Ce": 0.0}, "lowest_empty_state_shares": {"O": 0.04, "Si": 0.0, "Hf": 0.0, "B": 0.0, "Ce": 0.95}, "threshold_shift_V": 0.028, "largest_force_left_eV_per_angstrom": 0.411, "dopants": {"B": {"effective_coordination_number": 2.99, "oxygen_bond_angstrom": 1.369, "share_of_its_oxygens_on_Si": 0.09, "share_of_its_oxygens_on_Hf": 0.55}, "Ce": {"effective_coordination_number": 4.83, "oxygen_bond_angstrom": 2.219, "share_of_its_oxygens_on_Si": 0.15, "share_of_its_oxygens_on_Hf": 0.7}}, "Si_O_Si_bridges": 45, "oxygens_on_one_Si": 7, "O_O_bonds": 0}, "structure_from_the_learned_potentials": {"cell_angstrom": [10.5, 10.5, 29.0], "elements": "O O O O Si O O Si Si Si O O Si O O O O Si Si O O O O O Si Si O Si O O O O O Si Si Si O Si Si Si Si O O O O O O Si O O O O O O O O O O Si Si Si O O Si O O Si O O O Si O O O O O Hf O O Hf O O O O Hf O O O O O O O Hf O Hf O Hf O O Hf O O Hf Hf Hf Hf O Hf Hf O O Hf O O Hf O O O O O O Hf Hf O Hf O O O O O Hf Hf Hf O O Hf O Hf O O Hf O O O B O B O O Ce O O O B O Ce O Ce O B O O O Ce O O", "tags": "1011010000011000100100010110010101111111100011011001010111101110100100012111122221221221111122111222111211122112121221212111211212122222122112221111111111111111111111", "positions_angstrom": [[2.85, 6.924, 10.119], [8.428, 9.501, 7.422], [1.223, 2.573, 9.593], [8.792, 3.057, 13.906], [6.46, 1.243, 5.946], [7.935, 7.726, 12.094], [7.334, 5.438, 5.662], [0.918, 10.482, 6.46], [5.293, 10.36, 8.19], [8.407, 6.592, 6.121], [3.147, 2.494, 6.029], [9.248, 4.865, 12.185], [6.716, 8.182, 11.16], [2.041, 4.934, 5.999], [6.105, 4.55, 7.912], [6.341, 0.931, 7.538], [4.972, 10.304, 9.763], [0.314, 2.493, 8.272], [7.405, 8.448, 8.118], [1.409, 0.213, 10.149], [0.814, 1.424, 7.182], [8.409, 8.034, 5.29], [5.873, 8.886, 7.729], [4.589, 5.027, 10.252], [0.693, 5.272, 6.866], [4.897, 10.384, 11.38], [5.225, 1.417, 11.808], [3.574, 0.929, 6.074], [9.287, 2.164, 8.666], [5.452, 2.779, 9.642], [3.861, 0.274, 7.55], [3.54, 9.762, 12.004], [2.281, 0.068, 5.562], [0.561, 9.639, 9.289], [2.568, 5.904, 13.802], [0.362, 4.775, 11.946], [7.04, 5.078, 13.793], [1.303, 6.691, 9.631], [8.963, 1.132, 9.895], [8.016, 4.124, 12.906], [2.078, 10.044, 12.678], [7.872, 6.982, 7.613], [10.147, 10.115, 5.511], [5.003, 0.852, 5.276], [6.177, 9.533, 11.913], [0.56, 8.107, 9.804], [0.218, 3.897, 7.531], [6.306, 2.258, 10.914], [1.698, 1.128, 12.447], [9.927, 5.966, 6.096], [1.153, 6.205, 8.094], [5.401, 7.276, 10.998], [7.592, 0.254, 5.285], [0.808, 9.088, 12.309], [3.555, 4.084, 8.039], [7.409, 1.213, 10.309], [3.641, 6.169, 12.574], [7.066, 3.367, 11.803], [0.955, 1.807, 11.073], [6.264, 4.364, 6.28], [4.077, 6.359, 11.009], [9.503, 10.143, 9.54], [0.611, 5.592, 10.57], [4.898, 4.13, 8.953], [9.816, 1.504, 11.225], [6.743, 2.852, 5.831], [3.355, 4.049, 6.414], [0.952, 3.299, 11.892], [0.94, 9.397, 7.664], [4.732, 4.597, 5.725], [8.635, 9.6, 5.813], [7.387, 8.455, 9.718], [4.624, 9.524, 21.909], [8.418, 9.261, 17.923], [3.635, 2.361, 18.0], [6.098, 4.807, 19.276], [3.049, 7.738, 16.589], [7.393, 0.778, 23.669], [2.095, 9.523, 21.703], [0.853, 2.525, 23.291], [7.393, 7.781, 23.68], [1.568, 3.916, 17.884], [7.393, 4.274, 23.675], [4.95, 4.279, 23.717], [4.439, 0.749, 17.073], [4.949, 7.773, 23.72], [4.628, 2.527, 21.904], [8.67, 7.841, 20.068], [8.25, 0.634, 19.931], [8.557, 4.226, 20.103], [3.217, 9.671, 17.552], [2.089, 9.993, 14.31], [6.098, 2.525, 23.298], [9.871, 9.524, 21.912], [2.844, 3.483, 16.303], [10.194, 5.696, 15.666], [9.884, 0.66, 18.419], [4.951, 0.777, 23.72], [7.344, 6.034, 21.72], [6.096, 9.524, 23.301], [1.659, 7.665, 18.136], [3.523, 7.803, 20.066], [1.091, 1.078, 15.022], [0.848, 6.025, 23.294], [2.35, 2.658, 19.499], [2.37, 9.37, 19.464], [6.152, 2.066, 17.476], [3.51, 7.775, 22.189], [6.092, 6.026, 23.301], [3.428, 4.375, 20.073], [9.675, 0.84, 14.123], [8.757, 7.777, 22.202], [0.985, 3.081, 15.488], [7.343, 9.526, 21.716], [7.726, 6.025, 19.568], [4.627, 6.027, 21.901], [10.205, 4.279, 23.722], [7.298, 6.933, 16.41], [2.146, 7.778, 23.667], [10.214, 8.011, 16.254], [9.873, 6.029, 21.908], [4.44, 6.03, 19.396], [7.188, 9.29, 19.583], [3.181, 0.706, 20.012], [3.513, 4.276, 22.186], [4.967, 7.964, 15.942], [5.883, 9.925, 18.163], [2.1, 2.528, 21.703], [6.186, 7.428, 19.362], [2.146, 4.272, 23.66], [6.7, 8.81, 16.517], [3.515, 0.775, 22.186], [8.761, 4.277, 22.2], [10.206, 0.777, 23.72], [9.876, 2.529, 21.908], [0.851, 9.523, 23.293], [3.909, 6.109, 17.503], [8.763, 0.776, 22.198], [2.146, 0.773, 23.657], [2.388, 7.162, 14.837], [10.14, 7.855, 18.192], [2.097, 6.032, 21.707], [10.204, 7.773, 23.724], [7.348, 2.531, 21.714], [6.853, 0.187, 14.784], [5.72, 0.133, 15.561], [10.042, 7.022, 15.333], [0.338, 0.497, 16.709], [9.321, 6.011, 18.294], [5.93, 5.677, 15.469], [7.596, 9.522, 14.82], [7.297, 1.322, 14.195], [1.155, 5.536, 13.148], [6.182, 3.234, 16.733], [3.077, 1.542, 15.718], [7.243, 2.71, 19.353], [9.681, 7.361, 14.078], [9.322, 9.04, 12.99], [5.043, 3.635, 16.088], [8.63, 1.714, 14.055], [7.237, 4.103, 16.718], [0.626, 1.754, 19.389], [0.365, 9.513, 19.262], [9.974, 4.099, 16.929], [3.245, 4.796, 14.784], [8.89, 2.382, 17.917]]}, "structure_after_r2SCAN": {"cell_angstrom": [10.5, 10.5, 29.0], "elements": "O O O O Si O O Si Si Si O O Si O O O O Si Si O O O O O Si Si O Si O O O O O Si Si Si O Si Si Si Si O O O O O O Si O O O O O O O O O O Si Si Si O O Si O O Si O O O Si O O O O O Hf O O Hf O O O O Hf O O O O O O O Hf O Hf O Hf O O Hf O O Hf Hf Hf Hf O Hf Hf O O Hf O O Hf O O O O O O Hf Hf O Hf O O O O O Hf Hf Hf O O Hf O Hf O O Hf O O O B O B O O Ce O O O B O Ce O Ce O B O O O Ce O O", "tags": "1011010000011000100100010110010101111111100011011001010111101110100100012111122221221221111122111222111211122112121221212111211212122222122112221111111111111111111111", "positions_angstrom": [[2.923, 7.088, 9.928], [8.428, 9.501, 7.422], [1.257, 2.471, 9.566], [8.947, 2.876, 13.809], [6.46, 1.243, 5.946], [7.978, 7.519, 11.987], [7.334, 5.438, 5.662], [0.918, 10.482, 6.46], [5.293, 10.36, 8.19], [8.407, 6.592, 6.121], [3.147, 2.494, 6.029], [9.519, 4.659, 12.083], [6.812, 8.155, 11.095], [2.041, 4.934, 5.999], [6.105, 4.55, 7.912], [6.341, 0.931, 7.538], [5.072, 10.337, 9.77], [0.314, 2.493, 8.272], [7.405, 8.448, 8.118], [1.46, 0.104, 10.162], [0.814, 1.424, 7.182], [8.409, 8.034, 5.29], [5.873, 8.886, 7.729], [4.582, 5.087, 10.197], [0.693, 5.272, 6.866], [5.098, 10.372, 11.377], [5.337, 1.404, 11.842], [3.574, 0.929, 6.074], [9.287, 2.164, 8.666], [5.466, 2.815, 9.705], [3.861, 0.274, 7.55], [3.783, 9.648, 11.951], [2.281, 0.068, 5.562], [0.567, 9.59, 9.268], [2.83, 5.892, 13.645], [0.64, 4.597, 11.915], [7.414, 5.05, 13.789], [1.369, 6.692, 9.606], [9.01, 1.14, 9.902], [8.255, 4.017, 12.847], [2.363, 9.825, 12.674], [7.872, 6.982, 7.613], [10.147, 10.115, 5.511], [5.003, 0.852, 5.276], [6.373, 9.507, 11.9], [0.495, 8.053, 9.825], [0.218, 3.897, 7.531], [6.378, 2.284, 10.931], [1.817, 0.882, 12.434], [9.927, 5.966, 6.096], [1.153, 6.205, 8.094], [5.457, 7.379, 10.766], [7.592, 0.254, 5.285], [1.199, 8.762, 12.329], [3.555, 4.084, 8.039], [7.467, 1.232, 10.324], [3.733, 6.341, 12.38], [7.171, 3.407, 11.782], [1.073, 1.649, 11.031], [6.264, 4.364, 6.28], [4.129, 6.489, 10.821], [9.544, 10.143, 9.554], [0.92, 5.518, 10.609], [4.898, 4.13, 8.953], [9.913, 1.482, 11.214], [6.743, 2.852, 5.831], [3.355, 4.049, 6.414], [1.24, 3.112, 11.888], [0.94, 9.397, 7.664], [4.732, 4.597, 5.725], [8.635, 9.6, 5.813], [7.519, 8.521, 9.704], [4.99, 9.509, 21.513], [8.85, 9.336, 17.574], [4.03, 2.264, 17.59], [6.439, 4.808, 18.909], [3.488, 7.801, 16.241], [7.759, 0.763, 23.273], [2.461, 9.508, 21.307], [1.219, 2.51, 22.895], [7.759, 7.765, 23.284], [2.164, 4.065, 17.544], [7.759, 4.258, 23.279], [5.316, 4.264, 23.321], [4.855, 0.711, 16.555], [5.315, 7.758, 23.324], [4.994, 2.512, 21.508], [9.046, 7.832, 19.625], [8.623, 0.643, 19.587], [8.905, 4.244, 19.641], [3.683, 9.688, 17.189], [2.479, 9.839, 14.298], [6.464, 2.51, 22.902], [10.237, 9.509, 21.516], [3.284, 3.423, 15.934], [10.316, 5.457, 15.423], [10.244, 0.654, 18.058], [5.317, 0.762, 23.324], [7.71, 6.018, 21.324], [6.462, 9.509, 22.905], [2.024, 7.765, 17.669], [3.824, 7.794, 19.679], [1.426, 1.046, 14.704], [1.214, 6.01, 22.898], [2.797, 2.655, 19.117], [2.752, 9.388, 19.08], [6.557, 1.924, 17.082], [3.876, 7.76, 21.793], [6.458, 6.011, 22.905], [3.842, 4.347, 19.7], [10.03, 0.726, 13.903], [9.123, 7.762, 21.806], [1.386, 3.003, 15.315], [7.709, 9.511, 21.32], [8.055, 6.06, 18.98], [4.993, 6.012, 21.505], [10.571, 4.264, 23.326], [7.546, 6.847, 16.828], [2.512, 7.763, 23.271], [10.28, 7.805, 15.899], [10.239, 6.013, 21.512], [4.83, 6.057, 19.112], [7.57, 9.268, 19.252], [3.536, 0.714, 19.642], [3.879, 4.261, 21.79], [5.476, 7.838, 15.499], [6.301, 9.814, 17.753], [2.466, 2.512, 21.307], [6.494, 7.456, 19.318], [2.512, 4.257, 23.264], [7.175, 8.741, 16.244], [3.881, 0.76, 21.79], [9.127, 4.262, 21.805], [10.572, 0.761, 23.324], [10.242, 2.514, 21.512], [1.217, 9.508, 22.897], [4.379, 6.199, 17.181], [9.129, 0.761, 21.802], [2.512, 0.758, 23.261], [2.582, 7.119, 14.674], [10.512, 7.887, 17.832], [2.463, 6.016, 21.311], [10.57, 7.758, 23.328], [7.714, 2.516, 21.318], [7.252, -0.083, 14.273], [6.171, -0.013, 15.124], [10.203, 6.76, 15.023], [0.705, 0.382, 16.39], [9.936, 5.984, 18.049], [6.235, 5.645, 15.411], [8.022, 9.276, 14.474], [7.679, 0.938, 13.49], [1.434, 5.292, 13.15], [6.576, 3.126, 16.42], [3.521, 1.516, 15.248], [7.603, 2.722, 18.98], [9.918, 7.062, 13.734], [9.61, 8.736, 12.626], [5.472, 3.5, 15.701], [8.946, 1.507, 13.698], [7.549, 4.059, 16.602], [0.978, 2.0, 18.793], [0.768, 9.578, 18.936], [10.543, 4.036, 16.913], [3.722, 4.864, 14.553], [9.188, 2.314, 17.536]]}, "run_times": ["melt and quench of 2 cells with the learned potential PET-MAD, 64 runs (166 atoms): 3,548 to 6,232 s each on 4 vCPUs (AMD EPYC, Intel Xeon).", "r²SCAN relaxation, 127 runs (166 atoms): 503 to 9,206 s each on 16 vCPUs (AMD EPYC, Intel Xeon).", "HSE06 single point, 4 runs (166 atoms): 653 to 1,732 s each on 16 vCPUs (AMD EPYC, Intel Xeon)."]}